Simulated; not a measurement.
{"formula": "CaAlSiO4F", "space_group": "C2/c", "property": "surface energy and band edges", "of": {"face": "(1 1 0)", "terminations": ["SiO, with O at 0.34 Å beneath it as cut", "Ca, with O at 0.16 Å beneath it as cut"]}, "method": {"name": "r²SCAN on a slab, with HSE06 for the band edges that are marked so", "program": "dft", "known_error": "In our tests on ten faces, ionisation energies were on average 0.4 eV off in HSE06 and 0.8 in r²SCAN, and up to 1.1 and 1.7 too low (MgO), and seven faces' affinities 0.3 and 0.4 eV off on average, and up to 0.9 and 1.2; the surface energy is untested."}, "notes": ["The band edges are the crystal's own, and leave out the face's states in the gap, which either side may hold.", "The cut breaks 14.0 Ca–O (2.33 to 2.56 Å), 2.8 Al–O (1.87 Å), 2.8 Ca–F (2.28 Å) and 2.8 Si–O (1.63 Å) bonds per nm², besides 2.8 Ca–O (3.23 Å) contacts, for the two new faces together.", "The slab's two sides differ, so its energy and stress are their means, and any pair of numbers is in the order of the terminations.", "The slab is bare and stoichiometric. A learned potential (PET-OMat) chose its cut and starting positions, from which r²SCAN relaxed it, with its middle held. A reconstruction may have been missed.", "The remaining notes are on the crystal's structure and ground state.", "The gap in r²SCAN is typically 20 to 30% too narrow, by our tests."], "caution": "Some of these results are doubtful; see the notes after them.", "structure": {"cell": {"a": 6.445, "b": 8.503, "c": 6.923, "beta": 114.81}, "sites": [["Ca", "4e", 0, 0.3356, 0.25], ["Al", "4a", 0, 0, 0], ["Si", "4e", 0, 0.6855, 0.25], ["O", "8f", 0.0981, 0.2054, 0.6113], ["O", "8f", 0.196, 0.4345, 0.9075], ["F", "4e", 0, 0.0676, 0.25]], "relaxed_in": "r²SCAN", "starting_structure": "a measured one from the Crystallography Open Database", "slab": {"atoms": 80, "thickness_A": 24.1, "surface_cell": {"a": 5.33, "b": 6.92, "gamma": 104.7}}}, "values": {"mean_surface_energy_J_per_m2": 1.4, "ionisation_energy_eV": [9.46, 4.62], "electron_affinity_eV": [3.28, -1.56], "ionisation_energy_hse06_eV": [10.33, 5.35], "electron_affinity_hse06_eV": [3.06, -1.92], "filled_surface_states_above_valence_top_eV": 0.82, "mean_tensile_surface_stress_averaged_over_directions_N_per_m": -1.6, "outer_atoms_move_out_from_slab_middle_A": [{"Si": -0.82, "O": 0.04}, {"Ca": -0.35}]}, "ground_state": {"method": "r²SCAN", "program": "dft", "energy_above_hull_meV_per_atom": 0, "magnetic_order": "none"}, "notes_on_the_results": {"notes": ["Relaxing forms new Si–O bonds of 1.77 Å in place of severed ones.", "It moves Si atoms by up to 1.2 Å, so the values are of a face that has rearranged, and may no longer end as it was cut.", "The slab's lowest empty level lies 2.1 eV below the crystal's conduction band. It isn't counted as a state of the face, since it is bound by under 0.7 eV, if at all, and so probably spreads into the vacuum.", "The gap is wider than any in our tests, so the band edges may be off by more than in those."]}, "run_times": {"this_property": ["The learned potential PET-OMat, first guess at the structure, which DFT may not use (16 atoms): 13 s on 4 vCPUs (AMD EPYC).", "The learned potential PET-OMat, screening and relaxations of candidate slabs, 4 runs (at most 128 atoms): from 4.8 min (1 face) to 10 min (14 faces) on 16 vCPUs, summing to 25 min.", "r²SCAN relaxation in a fixed cell (64 atoms, 6 k-points, cell with vacuum, 5 steps): 27 s on 16 vCPUs (AMD EPYC).", "r²SCAN single point (64 atoms, 9 k-points, cell with vacuum): 18 s on 16 vCPUs (AMD EPYC).", "r²SCAN single point (16 atoms, 81 k-points): 9 s on 4 vCPUs (AMD EPYC).", "r²SCAN relaxation in a fixed cell, 3 runs (cell with vacuum): from 32 s (80 atoms, 9 k-points, 7 steps) to 51 s (96 atoms, 6 k-points, 6 steps) on 16 vCPUs, summing to 2.1 min.", "r²SCAN single point, 11 runs: from 14 s (48 atoms, 6 k-points, cell with vacuum) to 5.4 min (96 atoms, 66 k-points, cell with vacuum) on 16 vCPUs, summing to 16 min.", "r²SCAN single point, 4 runs: from 11 s (16 atoms, 60 k-points) to 28 s (64 atoms, 4 k-points, cell with vacuum) on 4 vCPUs (Intel Xeon), summing to 64 s.", "r²SCAN single point with band energies, 2 runs (cell with vacuum): 69 s (96 atoms, 9 k-points, bands at 16 k-points) and 2.4 min (80 atoms, 12 k-points, bands at 29 k-points) on 16 vCPUs (Intel Xeon).", "r²SCAN single point with band energies, 2 runs (16 atoms, bands at 1 k-point): 7 s (30 k-points) and 8 s (45 k-points) on 4 vCPUs (Intel Xeon).", "HSE06 single point (16 atoms, 30 k-points): 6 s on 16 vCPUs (AMD EPYC).", "HSE06 single point, 2 runs (cell with vacuum): 61 s (64 atoms, 4 k-points) and 70 s (48 atoms, 6 k-points) on 16 vCPUs (Intel Xeon).", "Together these used 13 vCPU-hours.", "These runs were for 4 cuts of its faces together."]}}